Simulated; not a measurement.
{"formula": "BSeF", "space_group": "R3m", "property": "effective masses", "method": {"name": "r²SCAN+rVV10 without spin–orbit coupling or phonons, as the bare bands' conductivity masses, averaged over each edge's carriers at 300 K", "program": "The DFT code and BoltzTraP2 26.3.1", "known_error": "In our tests against HSE06 with spin–orbit coupling, r²SCAN's mean masses were 8% off for the electrons of 12 semiconductors and 13% off for the holes of nine, which were mostly too light."}, "notes": ["A carrier's mass is the harmonic mean over directions.", "The distance to the next band is the least at one k-point, among the states within 0.1 eV of the edge.", "Spin–orbit coupling splits a degenerate valence top, and can make the holes' density-of-states mass lighter.", "Coordinates of k are in the reciprocal axes of the conventional cell.", "The remaining notes are on the crystal's structure and ground state.", "The gap in r²SCAN+rVV10 is typically 20 to 30% too narrow, by our tests."], "structure": {"cell": {"a": 3.276, "c": 15.352}, "sites": [["B", "3a", 0, 0, 0], ["Se", "3a", 0, 0, 0.3932], ["F", "3a", 0, 0, 0.9127]], "relaxed_in": "r²SCAN+rVV10", "starting_structure": "a calculated one from the Alexandria database"}, "values": {"electron_mass_mₑ": 0.38, "electron_masses_by_direction_mₑ": {"in the ab plane": 0.26, "along c": 8.9}, "electron_density_of_states_mass_mₑ": 3.0, "effective_density_of_conduction_states_at_300_K_per_cm3": 1.3e+20, "conduction_bottom_at": "zone-boundary point k = (0, 0.5, 1)", "distance_to_the_next_conduction_band_eV": 1.41, "hole_mass_mₑ": 0.54, "hole_masses_by_direction_mₑ": {"in the ab plane": 0.36, "along c": 32}, "hole_density_of_states_mass_mₑ": 2.2, "effective_density_of_valence_states_at_300_K_per_cm3": 8.1e+19, "valence_top_at": "Γ", "distance_to_the_next_valence_band_eV": 0.0}, "ground_state": {"method": "r²SCAN+rVV10", "program": "dft", "energy_above_hull_meV_per_atom": 30, "magnetic_order": "none"}, "notes_on_the_results": {"notes": ["Two bands meet at the valence top."]}, "run_times": {"this_property": ["r²SCAN+rVV10 single point with band energies, 6 runs (3 atoms, 196 k-points): from 5 s (bands at 1 k-point) to 10 s (bands at 258 k-points) on 4 vCPUs (AMD EPYC), summing to 48 s.", "BoltzTraP2, band interpolation and Boltzmann transport (3 atoms, 3 bands, 637 irreducible k-points): 12 s on 4 vCPUs (AMD EPYC).", "Together these used 4.0 vCPU-minutes."]}}